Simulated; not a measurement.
{"formula": "Ta2Pt2GaAl", "space_group": "Pm", "property": "Bader charges", "method": {"name": "r²SCAN, with Bader's analysis of the density", "program": "our DFT code", "known_error": "In our tests on over 100 crystals, our DFT code's and VASP's mean charges of an element differed by 0.01 e in the median, and by about 0.3 e at most, in perchlorates, where our DFT code's match a calculation with all the electrons."}, "notes": ["Sites are numbered by element in the order of the structure's list, and are given only where an element's atoms differ by 0.05 e or more.", "A Bader charge is not an oxidation state: in a salt it's usually smaller, and in an alloy it also counts how the atoms share the space.", "Our own script averages the atoms' charges, and gives any maximum of the density on a bond between two like atoms of a non-metal or metalloid to those atoms.", "The values leave out spin–orbit coupling.", "The remaining notes are on the crystal's structure and ground state.", "In an intermetallic compound, boride, carbide or silicide of a transition metal, the gap in r²SCAN can be too wide as well as too narrow.", "With spin–orbit coupling a gap in r²SCAN is usually too narrow, so it needn't be nearer the real one than the gap without."], "caution": "The crystal's structure or ground state is in some doubt; see the notes after the results.", "values": {"mean_charges_e": {"Ta": 1.59, "Pt": -2.68, "Ga": 0.29, "Al": 1.89}, "charges_of_unlike_sites_e": {"Pt1": -2.68, "Pt2": -1.94, "Pt3": -3.05, "Pt4": -3.04, "Pt5": -2.68, "Pt6": -2.68, "Pt7": -3.04, "Pt8": -2.31}, "mean_basin_volumes_Å3": {"Ta": 15.0, "Pt": 28.6, "Ga": 15.1, "Al": 7.0}}, "structure": {"cell": {"a": 10.438, "b": 4.26, "c": 10.439, "beta": 109.45}, "sites": [["Ta", "1a", 0, 0, 0], ["Ta", "1a", 0.2486, 0, 0.7492], ["Ta", "1a", 0.4997, 0, 0.4983], ["Ta", "1a", 0.7488, 0, 0.2498], ["Ta", "1b", 0.1248, 0.5, 0.3744], ["Ta", "1b", 0.3749, 0.5, 0.1249], ["Ta", "1b", 0.6233, 0.5, 0.8753], ["Ta", "1b", 0.8739, 0.5, 0.6225], ["Pt", "1a", 0.2517, 0, 0.5012], ["Pt", "1a", 0.4992, 0, 0.2489], ["Pt", "1a", 0.7509, 0, 0.9998], ["Pt", "1a", 0.998, 0, 0.7502], ["Pt", "1b", 0.1234, 0.5, 0.1231], ["Pt", "1b", 0.3714, 0.5, 0.8728], ["Pt", "1b", 0.6245, 0.5, 0.6267], ["Pt", "1b", 0.8747, 0.5, 0.3716], ["Ga", "1a", 0.2493, 0, 0.2496], ["Ga", "1a", 0.4989, 0, 0.9988], ["Ga", "1a", 0.9998, 0, 0.4992], ["Ga", "1b", 0.6247, 0.5, 0.375], ["Al", "1a", 0.7491, 0, 0.7499], ["Al", "1b", 0.1231, 0.5, 0.8739], ["Al", "1b", 0.3748, 0.5, 0.6247], ["Al", "1b", 0.8744, 0.5, 0.1238]], "relaxed_in": "r²SCAN", "starting_structure": "a calculated one from the Open Quantum Materials Database"}, "ground_state": {"method": "r²SCAN", "program": "our DFT code", "energy_above_hull_meV_per_atom": 12, "magnetic_order": "none"}, "notes_on_the_results": {"notes": ["The remaining notes are on the crystal's structure and ground state.", "The ground state's band edges weren't searched for again with spin–orbit coupling, so its gap with that may be too wide."]}, "run_times": {"this_property": ["Our DFT code, r²SCAN single point with Bader charges (24 atoms, 84 k-points): 64 s on 16 vCPUs (Intel Xeon)."]}}